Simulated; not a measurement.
{"film": "amorphous In–Zn oxide (In:Zn = 1:5)", "defect": "one H in an oxygen vacancy", "series": "Single H atoms in oxygen vacancies in amorphous In–Zn oxide (In:Zn = 1:5), from site to site", "method": "Plane-wave PAW DFT in our DFT code, at the one k-point (¼, ¼, ¼) and at the film's own fixed lattice. r²SCAN found the structures, with the middle of a smooth cutoff at 330 eV in the searches and then at 540 eV. HSE06, DD-PBE0 and HISS are single points at those structures, at 510 eV. DD-PBE0 has 1/ε∞ = 0.253 of exact exchange, by the film's calculated ε∞, and HISS is a double range-separated hybrid. An even number of electrons was relaxed without spin, and then tested for a lower magnetic state in r²SCAN, but in the hybrids only at saddles with a narrow gap. \"HSE06, relaxed\" is no single point, but has each structure converged again in HSE06. At each charge DFT relaxed starting structures about the site, and for a full shell that stayed there a learned potential proposed more. The lowest form at the site was taken, which needn't be the lowest in the cell. Where hops were searched, it then settled, step by step, into any lower minimum that it reaches with its electrons kept, either over less than 0.2 eV or, if that minimum is no hop away, by a way no higher than its lowest hop. Values are for the settled form unless they say otherwise. Only forms with the H on metal were searched, and a hydroxyl beside trapped electrons may lie lower. Further electrons count as the defect's if a metal within 4.2 Å of the H has a good share of them, so their trap may be a new bond beside it. Some starts at −1 moved metals or an O by 1 to 3 Å to make room for one, and how fast such a form arises is unknown. The learned potential followed up only the first round of those starts, and only where that gave a new or lower form. A formation energy has the Fermi level at the conduction edge, counts O from ½O₂ and H from ½H₂ at rest, and has Kumagai and Oba's correction for a charge's images. A level (q/q′) is the Fermi level at which those charges tie. Levels are counted from the same method's conduction edge in the perfect cell, with its atoms at rest, so a negative one is in the gap and a positive one in the band. That edge is at Γ, from a 2×2×2 mesh. Electrons that spread over more than a quarter of the atoms are the band's, and give no value. Atoms' shares and charges, lengths and harmonic wavenumbers are r²SCAN's. A free energy adds the ideal gas and three modes for each atom that comes or goes, and no other change in the film's vibrations or edges. To see whether the glass itself had relaxed, each full shell's form was undone, with any missing O put back in the best of up to 25 holes. A form one hop away wasn't, and may include such a gain. It's the end of one of the lowest few hops, and others may end lower. In, Ga and Zn count as bonded to O within 2.65, 2.35 and 2.5 Å, and to H within 2.45, 2.2 and 2.25. A bond to O is broken or made if it passes that by 0.15 Å on both sides. Coordinates are in Å from the O, the vacant site, the H or the middle of two H.", "film's_making": "The film is modelled by 6 cubic, periodic and stoichiometric cells of 150 atoms, with no surface and no hydrogen of their own. A learned potential cooled each from a melt, at 30 K/ps from 1,900 to 700 K, at no pressure. Most compositions were cooled more slowly, but those like this one then tend to crystallise. 2 more of this film's cells were dropped for beginning to crystallise. r²SCAN relaxed the cells to zero pressure, though a cube keeps a shear stress of about 1 GPa, and aged them: it put a vacancy (neutral, and +2) or a proton at each O, or a hydride beside each metal atom, relaxed, undid that and relaxed again, and kept any form that was over 0.04 eV lower with no O–O or metal–metal bond. A wider search can still find lower ones. A sputtered or ALD film isn't made so, and its structure may differ.", "known_errors": "At 34 sites r²SCAN's search was repeated with twice the effort and another seed. Of their 60 forms, 49 kept their energy within 0.05 eV. Seven came out lower, by up to 0.4 eV (about 30% of r²SCAN's gap), and four higher, by up to 0.75. Forms in five compositions were relaxed again in cells eight times as large, in r²SCAN at the lower cutoff and with no new search. Some bare vacancies then gave their electrons to the band, and fell by 0.4 to 1.5 eV (30% of r²SCAN's gap or more), so the small cell can hold forms that a film wouldn't. They were all three neutral ones whose filled level lay within 0.3 eV of the conduction edge, three of 13 from there to 0.7, and seven of nine at +1 within 0.6, but none of 13 deeper forms. With electrons kept at the defect, 39 levels moved by 0.05 eV (root mean square; 4% of that gap), and 81 formation energies by 0.06, but 20 others, in which more than five atoms move over 0.5 Å, by 0.18 (15%). At the same structures, 16 r²SCAN levels differed in VASP by 0.04 eV, and 40 formation energies by 0.07 (root mean squares; 3 and 5% of the gap). From each method's conduction edge, 29 levels lay on average 0.57 eV higher in r²SCAN than in the RPA with G₀W₀'s edge, and 0.40 higher in HSE06 (19 and 14% of G₀W₀'s gap). DD-PBE0's and HISS's differed from the RPA's by 2 and 5% of it (root mean squares), though their gaps are 17% wider. Those tests were made before starts that rearrange the film were added at −1. With about twice the starts, that form's energy then stayed within 0.05 eV at 11 of 16 sites, fell at two, by up to 0.7 eV (about half of r²SCAN's gap), and rose at three, by up to 0.5. In cells eight times as large, 20 forms with two electrons trapped beside one H were relaxed again too. Five of the nine whose filled level lay over r²SCAN's conduction edge or within 0.3 eV of it gave them to the band, but none of 11 deeper ones. With their electrons kept, their levels moved by 0.05 eV (root mean square; 3% of r²SCAN's gap). ", "lab_check": "We found no measured thermodynamic level or formation energy of this defect in an amorphous film, so those and their trends with composition are unchecked. In crystalline ZnO, r²SCAN makes H on an O site a shallow donor, as is observed. Five of hydrogen's harmonic wavenumbers in crystalline ZnO and In₂O₃ were 5.3% from measured ones in r²SCAN (root mean square, with the stretches' anharmonicity taken out), which just misses our bar of 5%. This defect's two were 8% low and 5% high. HSE06's gap of amorphous InGaZnO₄ is 21% under measured ones, and DD-PBE0's and HISS's are 8 to 9% over.", "cell": {"atoms": "In12 Zn60 O78", "side_Å": 12.18, "film's_density_g/cm³": 5.92}, "site": "cell 5, site 147 (In2Zn2), an O that was chosen at random, apart from its cell's others", "that_O_in_the_perfect_film": {"its_metals_(and_how_many_O_each_has)": "Zn at 2.00 Å (4 O), Zn at 2.11 Å (4 O), In at 2.15 Å (6 O), In at 2.21 Å (5 O)", "Bader_charge_e": -1.29, "electron's_potential_energy_over_the_mean_at_O_eV": 0.19, "atoms_within_3.5_Å_xyz": "O 0.00 0.00 0.00; Zn -0.51 0.20 -1.92; Zn -0.17 2.11 0.06; In -1.31 -0.71 1.55; In 1.68 -1.36 0.49; O 0.66 -1.23 2.36; O -0.51 2.18 -1.85; O 1.77 2.36 0.51; O -1.90 -2.43 0.34; O -2.85 0.62 1.08; O 0.92 -0.57 -2.97; O -2.50 0.01 -1.98; O 1.12 -2.89 -0.88; O 3.18 -0.57 -0.72"}, "cell's_gap_eV": {"r²SCAN": 1.04, "HSE06": 2.18, "DD-PBE0": 2.9, "HISS": 3.08, "HSE06, relaxed": 2.22}, "calculated_static_permittivity_in_the_correction": 12.1, "charges": [{"charge": "+1", "starting_structures": "26", "hydrogen_is": "H on metal", "hydrogen": [{"nearest_O_Å": 2.587, "its_metals": "Zn at 1.68 Å (3 O), In at 2.21 Å (5 O)", "Bader_charge_e": -0.49}], "from_the_chosen_site_Å": 0.38, "film's_change": {"furthest_move": "Zn by 0.65 Å", "move_over_0.5_Å": "1 Zn", "bonds_broken": "1 Zn–O", "bonds_made": "1 Zn–O"}, "atoms_within_3.5_Å_xyz": "H 0.00 0.00 0.00; Zn -0.31 0.48 -1.57; In -1.24 -0.50 1.75; In 2.00 -1.25 0.75; O 0.75 -0.82 2.34; O -1.74 -2.21 0.51; O -2.31 0.26 -1.77; O 1.08 -0.28 -2.73; Zn -0.12 2.96 0.08; O -0.37 2.42 -1.72; O 1.33 -2.65 -0.66; O -2.68 0.88 1.28; O 1.78 2.52 0.62; Zn -2.51 -1.59 -1.29; O 3.34 -0.34 -0.50", "H's_wavenumbers_cm⁻¹": [1425, 641, 558], "formation_energy_eV": {"r²SCAN": 2.7, "HSE06": 2.69, "DD-PBE0": 3.01, "HISS": 3.22, "HSE06, relaxed": 2.7}, "of_which_the_images'_correction_in_r²SCAN_eV": 0.12, "to_add_for_a_free_energy_eV": {"for its O, against 0.2 bar of O₂": {"100 °C": -0.38}, "for its H, against 0.05 bar of H₂": {"100 °C": 0.27, "250 °C": 0.39}, "note": "Those two gases can't be in equilibrium together. In H₂, water sets a far lower potential for O, which wasn't calculated."}}, {"charge": "0", "starting_structures": "11, of which 8 gave electrons to the conduction band", "hydrogen_is": "H on metal", "hydrogen": [{"nearest_O_Å": 2.831, "its_metals": "Zn at 1.72 Å (3 O), In at 2.04 Å (4 O)", "Bader_charge_e": -0.48}], "trapped_electrons": {"of_the_highest_filled_level": "In with 4 O has 32% (and gains 0.53 e)"}, "from_the_chosen_site_Å": 0.49, "film's_change": {"furthest_move": "O by 1.16 Å", "move_over_0.5_Å": "2 O and 3 Zn", "bonds_broken": "1 In–O and 3 Zn–O", "bonds_made": "4 Zn–O"}, "trapped_electrons'_Kohn–Sham_level_eV": {"r²SCAN": 0.04, "HSE06": -0.51, "DD-PBE0": -1.19, "HISS": -1.06, "HSE06, relaxed": -0.5}, "formation_energy_eV": {"r²SCAN": 4.02, "HSE06": 3.84, "DD-PBE0": 3.85, "HISS": 4.02, "HSE06, relaxed": 3.83}}, {"charge": "−1", "starting_structures": "117, of which 81 gave electrons to the conduction band, 1 went to another place or bonding and 1 trapped their charge elsewhere in the film", "hydrogen_is": "H on metal", "hydrogen": [{"nearest_O_Å": 2.755, "its_metals": "Zn at 1.67 Å (3 O), In at 2.01 Å (4 O)", "Bader_charge_e": -0.49}], "trapped_electrons": {"of_the_highest_filled_level": "In with 4 O has 31% (and gains 0.94 e)"}, "from_the_chosen_site_Å": 0.49, "film's_change": {"furthest_move": "O by 1.31 Å", "move_over_0.5_Å": "2 O and 3 Zn", "bonds_broken": "1 In–O and 3 Zn–O", "bonds_made": "4 Zn–O"}, "atoms_within_3.5_Å_xyz": "H 0.00 0.00 0.00; Zn -0.65 0.43 -1.47; In 1.29 -1.29 0.83; O 0.68 -0.40 -2.64; In -1.58 -0.90 2.08; O -0.72 2.38 -1.41; Zn -0.38 2.81 0.43; O 2.87 -0.42 -0.32; O 0.81 -2.81 -0.56; O 1.49 -0.27 2.66; O -2.64 0.19 -1.56; O 1.54 2.53 0.90; O -2.93 0.63 1.47; O -2.40 -2.44 0.59; Zn 0.30 -2.34 -2.56; In 2.94 1.81 -0.46", "H's_wavenumbers_cm⁻¹": [1485, 743, 517], "trapped_electrons'_Kohn–Sham_level_eV": {"r²SCAN": 0.21, "HSE06": -0.33, "DD-PBE0": -1.0, "HISS": -0.77, "HSE06, relaxed": -0.37}, "formation_energy_eV": {"r²SCAN": 4.52, "HSE06": 4.1, "DD-PBE0": 3.79, "HISS": 3.95, "HSE06, relaxed": 4.06}, "of_which_the_images'_correction_in_r²SCAN_eV": 0.08, "to_add_for_a_free_energy_eV": {"for its O, against 0.2 bar of O₂": {"100 °C": -0.38}, "for its H, against 0.05 bar of H₂": {"100 °C": 0.28}, "note": "Those two gases can't be in equilibrium together. In H₂, water sets a far lower potential for O, which wasn't calculated."}}], "level_(+1/−1)_from_the_conduction_edge_eV": {"r²SCAN": 0.91, "HSE06": 0.7, "DD-PBE0": 0.39, "HISS": 0.36, "HSE06, relaxed": 0.68}, "stable_charge_at_the_conduction_edge,_before_any_hop": {"r²SCAN": "+1", "HSE06": "+1", "DD-PBE0": "+1", "HISS": "+1", "HSE06, relaxed": "+1"}, "those_methods_agree_on_it": true, "formation_energy_of_this_site's_vacancy_with_no_H,_before_any_settling_elsewhere,_by_charge_eV": {"+2": {"r²SCAN": 2.53, "HSE06": 2.69, "DD-PBE0": 3.34, "HISS": 3.73, "HSE06, relaxed": 2.72}, "0": {"r²SCAN": 3.4, "HSE06": 3.08, "DD-PBE0": 3.11, "HISS": 3.38, "HSE06, relaxed": 3.08}}, "energy_of_filling_it_from_H₂,_for_each_H,_with_electrons_at_the_conduction_edge_eV": {"from charge 0 to +1": {"r²SCAN": -0.69, "HSE06": -0.4, "DD-PBE0": -0.1, "HISS": -0.17, "HSE06, relaxed": -0.38}, "from charge +2 to +1": {"r²SCAN": 0.18, "HSE06": 0.0, "DD-PBE0": -0.33, "HISS": -0.52, "HSE06, relaxed": -0.02}}, "notes": ["At charge 0, in r²SCAN, HSE06 and relaxed HSE06, the highest filled level lies over the conduction edge or within 0.6 eV of it, so in a larger cell the band may take its electrons.", "At charge −1, in r²SCAN, the highest filled level lies over the conduction edge or within 0.3 eV of it, so in a larger cell the band may take its electrons."], "note_on_the_runs": "A run of rough relaxations has up to four, with the time of all and the steps of the longest.", "run_times": ["rough r²SCAN relaxations of a search, in our DFT code, 14 runs (150 atoms): 33 to 205 s each on 8 vCPUs (AMD EPYC).", "relaxations with a learned potential, and not DFT, 2 runs (150 atoms): 5 to 6 s each on one shared H100.", "rough r²SCAN relaxations of a search, in our DFT code, 61 runs (150 atoms): 117 to 2,249 s each on 4 vCPUs (AMD EPYC, AMD EPYC 9755, Intel Xeon).", "r²SCAN relaxation and single point, in our DFT code, 5 runs (150 atoms): 129 to 569 s each on 8 vCPUs (AMD EPYC, AMD EPYC 9755, Intel Xeon).", "single points in HSE06, DD-PBE0, HISS, with the search for lower states, in our DFT code, 3 runs (150 atoms): 39 to 141 s each on one H100.", "HSE06 relaxation and single point, in our DFT code, 3 runs (150 atoms): 20 to 50 s each on one H100.", "single points in HSE06, DD-PBE0, HISS, with the search for lower states, in our DFT code, 2 runs (150 atoms): 31 to 44 s each on one H200.", "HSE06 relaxation and single point, in our DFT code (150 atoms): 467 s on 16 vCPUs (AMD EPYC).", "r²SCAN force constants by finite differences, in our DFT code, 3 runs (150 atoms): 129 to 266 s each on 8 vCPUs (AMD EPYC, AMD EPYC 9755).", "the molecule O₂ in each method, in our DFT code (2 atoms): 44 s on one H200.", "the molecule H₂ in each method, in our DFT code (2 atoms): 64 s on one H200.", "HSE06 relaxation and single point, in our DFT code (150 atoms): 16 s on one H200.", "single points in r²SCAN, HSE06, DD-PBE0, HISS, with the search for lower states, in our DFT code (150 atoms): 86 s on one H200.", "single points in HSE06, with the search for lower states, in our DFT code (150 atoms): 28 s on one H200."]}